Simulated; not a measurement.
{"material": "Hf0.5Zr0.5O2 with Sr on 3.12% of the cation sites and compensating vacancies on 1.56% of the O sites, as a (111) film at 0% biaxial strain", "series": ["Fluorite oxides with 1 Sr on cation sites and 1 anion vacancy, in a cell of 32 formula units, as a (111) film at 0% strain: the host changes", "Hf0.5Zr0.5O2 with 1 X on cation sites and 1 anion vacancy, in a cell of 32 formula units, as a (111) film at 0% strain: the element X changes", "Hf0.5Zr0.5O2 with n Sr on cation sites and n anion vacancies, in a cell of 32 formula units, as a (111) film at 0% strain: the number n changes", "Hf0.5Zr0.5O2 with 1 Sr on cation sites and 1 anion vacancy, in a cell of 32 formula units, as a (111) film: the strain changes"], "method": "Plane-wave PAW DFT in our DFT code, with static nuclei, in a neutral periodic cell of 32 formula units, Zr16Hf15SrO63. Structures were searched with the learned potential PET-MAD, which also proposed the steps, and relaxed on r²SCAN+rVV10's forces at the k-point (¼, ¼, ¼). Values in r²SCAN, PBEsol and LDA are each relaxed again in that functional, on its own lattice, and HSE06's are single points on the r²SCAN+rVV10 structures. Energies, gaps and charges are taken on four k-points that include Γ, after a search for lower electronic states, which also tries spin in the main method, and in the others if the gap is narrow. A gap is between the last filled and the first empty level there, a defect's included. The smooth cutoff is centred at 570 eV, or 510 eV in HSE06. The film is a bulk cell with no surfaces, whose plane is held at this strain from the same composition's stress-free polar phase (positive is tensile). It can stretch and shear out of that plane. The polar phase's long axis is a, its polar and spacer layers alternate along b, and its polar axis is c. Space groups are those of the pure oxides. Each phase was tested for a plateau by relaxing its atoms further, towards 0.001 eV/Å, and then its cell if they moved, and any fall of over 0.5 meV per formula unit was kept. The cations are in one fixed quasi-random arrangement. Coordinations are Hoppe's effective ones, with their weighted bond lengths. PET-MAD tried each compensating vacancy or guest anion on each site in turn, separately in each stress-free phase. The search for the tetragonal phase leans against forms in which Hf and Zr lose their eighth bond, and of two searches for a sevenfold phase, one that keeps it whole is preferred to one that half collapses. Each rival phase is clamped to the same plane, in the lowest of the orientations that fit it best. The polar phase has the film's named orientation, and is listed again in its own lowest one, which is the fair match for its rivals. Lattices are in the first one's axes. The orientations that are tried follow the pure phase's shape and symmetry, so with dopants or vacancies an untried one can lie lower. The other methods keep the main one's orientations, which needn't be their lowest, as the functionals differ in how far they favour a denser one. A phase that wasn't found may last in an orientation that fits less well. Two cells' levels are lined up by the mean electrostatic potential at their O atoms. There is no vibrational, surface or interface energy.", "known_errors": ["The checks against measurements give mean differences, for r²SCAN+rVV10 unless another method is named. Our marks were set beforehand. A value's is in brackets, and changes between compositions or stresses have to be within 50% of their size, with 80% going the right way.", "The polar phase's lattice constants, against measured ones of HfO2 with Ce, Y or Zr and of ZrO2: 0.6% off on 16 values (mark 1%). This met our marks.", "The HSE06 gap, against a film of Hf0.5Zr0.5O2: 6% too high on 1 value (mark 10%). This met our marks.", "The tetragonal phase's energy over the monoclinic's at 0 K, against the heats of that change in hot HfO2 and ZrO2: 28% too high on 2 values (mark 30%); the change is 98% off. This missed our marks.", "Whether the dopants with which one lab found a high remanent polarisation (Y, La, Sr, Ba, Nd, Sm and Er) favour polar over monoclinic HfO2, at 6.25%, more than those with a low one (Al, Ga, In, Mg, Co and Ni): 42 of 42 pairs go the right way. This met our marks. The order within either group wasn't tested.", "Which way HfO2's phases move with more Y, Sr, Ba, Mg or Ce, against experiment: 5 of 6 go the right way. This met our marks. The wrong one is Mg's.", "Other dopants weren't checked, nor the effects of vacancies or strain.", "VASP's r²SCAN+rVV10 differs by 6% on 23 energies (of 36 meV per formula unit on average).", "In undoped crystals, on 33 energies (of 47 meV per formula unit on average), the differences from the RPA are 6% for r²SCAN+rVV10, 33% for r²SCAN, 13% for PBEsol, 35% for LDA and 50% for HSE06.", "A doped cell's stress-free phases are searched twice, the second time harder. So a lower form may remain.", "Another quasi-random arrangement of the dopants changed 84 energies between phases by 24% on average, and 28 meV per formula unit at most."], "doubts": ["Some of these results are doubtful; see the notes after them."], "energy_over_the_polar_phase_meV_per_formula_unit": {"monoclinic (P2₁/c)": {"r²SCAN+rVV10": 52.2, "r²SCAN": 32.9, "PBEsol": 42.6, "HSE06": 21.1, "methods_agree_on_the_sign": "yes among these, but there is no value in LDA"}, "antipolar orthorhombic (Pbca)": {"r²SCAN+rVV10": -15.3, "r²SCAN": -12.6, "PBEsol": -12.4, "LDA": -13.7, "HSE06": -11.0, "methods_agree_on_the_sign": "yes"}, "tetragonal (P4₂/nmc)": {"r²SCAN+rVV10": 39.0, "r²SCAN": 38.5, "PBEsol": 36.2, "LDA": 25.8, "HSE06": 38.8, "methods_agree_on_the_sign": "yes"}, "best-oriented polar": {"r²SCAN+rVV10": 0.0, "r²SCAN": 0.0, "PBEsol": 0.0, "LDA": 0.0, "HSE06": 0.0, "methods_agree_on_the_sign": "too close to tell"}}, "lowest_of_these": {"r²SCAN+rVV10": "antipolar", "r²SCAN": "antipolar", "PBEsol": "antipolar", "LDA": "antipolar", "HSE06": "antipolar"}, "changes": {"from": "Hf0.5Zr0.5O2 with Sr on 3.12% of the cation sites and compensating vacancies on 1.56% of the O sites, stress-free", "the monoclinic (P2₁/c) phase's energy over that of the polar phase in the film's named orientation, in meV per formula unit": {"r²SCAN+rVV10": 77.4, "r²SCAN": 74.6, "PBEsol": 84.8, "HSE06": 73.5, "methods_agree_on_the_sign": "yes among these, but there is no value in LDA"}, "the antipolar orthorhombic (Pbca) phase's energy over that of the polar phase in the film's named orientation, in meV per formula unit": {"r²SCAN+rVV10": 0.8, "r²SCAN": 0.8, "PBEsol": 0.7, "LDA": 0.7, "HSE06": -0.1, "methods_agree_on_the_sign": "too close to tell"}, "the tetragonal (P4₂/nmc) phase's energy over that of the polar phase in the film's named orientation, in meV per formula unit": {"r²SCAN+rVV10": 2.4, "r²SCAN": 3.9, "PBEsol": 5.4, "LDA": 1.1, "HSE06": 3.7, "methods_agree_on_the_sign": "too close to tell", "note": "In the other case the tetragonal cell has lost many of its eighth bonds."}, "the polar phase's gap, in eV": {"r²SCAN+rVV10": 0.0, "r²SCAN": 0.0, "PBEsol": 0.0, "LDA": 0.0, "HSE06": 0.0, "methods_agree_on_the_sign": "too close to tell"}, "the polar phase's last filled and first empty levels, in eV": {"HSE06": [0.0, 0.0]}}, "phases": {"polar orthorhombic (Pca2₁)": {"search": "PET-MAD relaxed 17 starts, of which 17 kept this phase, and r²SCAN+rVV10 refined 1.", "r²SCAN+rVV10": {"a_b_c_A": [5.26, 5.048, 5.086], "volume_per_cation_site_A3": 33.76, "by_element": {"Sr": {"coordination": 6.3, "bond_A": 2.441, "bader_charge_e": 1.59}, "Hf": {"coordination": 6.7, "bond_A": 2.129, "bader_charge_e": 2.73}, "Zr": {"coordination": 6.6, "bond_A": 2.143, "bader_charge_e": 2.69}, "O": {"coordination": 3.4, "bond_A": 2.137, "bader_charge_e": -1.36}}, "mean_anion_shifts_from_fluorite_A": {"tetragonal_along_a": 0.347, "polar_along_c": 0.28, "antipolar_along_c": 0.277}, "mean_stress_in_the_plane_GPa": 0.0, "rms_shift_from_the_pure_phase_A": 0.1}, "r²SCAN": {"a_b_c_A": [5.275, 5.06, 5.102]}, "PBEsol": {"a_b_c_A": [5.251, 5.043, 5.079]}, "LDA": {"a_b_c_A": [5.206, 5.006, 5.037]}, "gap_eV": {"r²SCAN+rVV10": 4.05, "r²SCAN": 4.09, "PBEsol": 3.59, "LDA": 3.56, "HSE06": 5.16}, "lowest_sites_found": [{"what": "anion vacancy", "bonded_sites": ["Hf", "Sr", "Zr"], "nearest_dopant_A": 2.0}]}, "monoclinic (P2₁/c)": {"search": "PET-MAD relaxed 18 starts, of which 17 kept this phase, and r²SCAN+rVV10 refined 2.", "r²SCAN+rVV10": {"a_b_c_A": [5.082, 5.176, 5.402], "angles_deg": [85.2, 88.5, 90.6], "volume_per_cation_site_A3": 35.39, "by_element": {"Sr": {"coordination": 6.2, "bond_A": 2.424, "bader_charge_e": 1.6}, "Hf": {"coordination": 6.1, "bond_A": 2.109, "bader_charge_e": 2.73}, "Zr": {"coordination": 6.1, "bond_A": 2.129, "bader_charge_e": 2.69}, "O": {"coordination": 3.1, "bond_A": 2.124, "bader_charge_e": -1.36}}, "mean_stress_in_the_plane_GPa": 2.4}, "r²SCAN": {"a_b_c_A": [5.094, 5.192, 5.432], "angles_deg": [85.1, 88.4, 90.6]}, "PBEsol": {"a_b_c_A": [5.079, 5.174, 5.403], "angles_deg": [85.1, 88.3, 90.5]}, "gap_eV": {"r²SCAN+rVV10": 4.24, "r²SCAN": 4.27, "PBEsol": 3.79, "HSE06": 5.34}, "last_filled_and_first_empty_levels'_shifts_from_the_polar_phase_eV": {"HSE06": [-0.06, 0.12]}, "lowest_sites_found": [{"what": "anion vacancy", "bonded_sites": ["Hf", "Sr", "Zr"], "nearest_dopant_A": 2.1}]}, "antipolar orthorhombic (Pbca)": {"search": "PET-MAD relaxed 20 starts, of which 20 kept this phase, and r²SCAN+rVV10 refined 3.", "r²SCAN+rVV10": {"a_b_c_A": [5.259, 5.033, 5.094], "angles_deg": [90.1, 90.0, 90.2], "volume_per_cation_site_A3": 33.71, "by_element": {"Sr": {"coordination": 6.3, "bond_A": 2.46, "bader_charge_e": 1.6}, "Hf": {"coordination": 6.7, "bond_A": 2.13, "bader_charge_e": 2.73}, "Zr": {"coordination": 6.7, "bond_A": 2.148, "bader_charge_e": 2.69}, "O": {"coordination": 3.4, "bond_A": 2.139, "bader_charge_e": -1.36}}, "mean_stress_in_the_plane_GPa": 1.1}, "r²SCAN": {"a_b_c_A": [5.271, 5.047, 5.108], "angles_deg": [90.0, 90.0, 90.2]}, "PBEsol": {"a_b_c_A": [5.25, 5.026, 5.087], "angles_deg": [90.1, 90.0, 90.2]}, "LDA": {"a_b_c_A": [5.208, 4.987, 5.044], "angles_deg": [90.1, 89.9, 90.2]}, "gap_eV": {"r²SCAN+rVV10": 4.45, "r²SCAN": 4.43, "PBEsol": 3.9, "LDA": 3.87, "HSE06": 5.58}, "last_filled_and_first_empty_levels'_shifts_from_the_polar_phase_eV": {"HSE06": [-0.1, 0.32]}, "lowest_sites_found": [{"what": "anion vacancy", "bonded_sites": ["Hf", "Hf", "Sr"], "nearest_dopant_A": 2.0}]}, "tetragonal (P4₂/nmc)": {"search": "PET-MAD relaxed 19 starts, of which 19 kept this phase, and r²SCAN+rVV10 refined 4.", "r²SCAN+rVV10": {"a_b_c_A": [5.194, 5.083, 5.083], "angles_deg": [89.6, 90.8, 90.4], "volume_per_cation_site_A3": 33.55, "by_element": {"Sr": {"coordination": 7.1, "bond_A": 2.462, "bader_charge_e": 1.59}, "Hf": {"coordination": 6.5, "bond_A": 2.13, "bader_charge_e": 2.73}, "Zr": {"coordination": 6.6, "bond_A": 2.149, "bader_charge_e": 2.69}, "O": {"coordination": 3.3, "bond_A": 2.144, "bader_charge_e": -1.36}}, "mean_stress_in_the_plane_GPa": -0.2, "rms_shift_from_the_pure_phase_A": 0.2, "share_of_Hf_and_Zr_with_eight_bonds_of_those_that_vacancies_allow": 0.85}, "r²SCAN": {"a_b_c_A": [5.225, 5.105, 5.101], "angles_deg": [89.5, 90.6, 90.1]}, "PBEsol": {"a_b_c_A": [5.175, 5.077, 5.075], "angles_deg": [89.6, 90.9, 90.5]}, "LDA": {"a_b_c_A": [5.118, 5.033, 5.034], "angles_deg": [89.7, 91.1, 90.7]}, "gap_eV": {"r²SCAN+rVV10": 4.56, "r²SCAN": 4.51, "PBEsol": 4.03, "LDA": 3.98, "HSE06": 5.7}, "last_filled_and_first_empty_levels'_shifts_from_the_polar_phase_eV": {"HSE06": [-0.02, 0.52]}, "lowest_sites_found": [{"what": "anion vacancy", "bonded_sites": ["Hf", "Hf", "Sr", "Zr"], "nearest_dopant_A": 2.1}]}, "best-oriented polar": {"search": "PET-MAD relaxed 22 starts, of which 22 kept this phase, and r²SCAN+rVV10 refined 2.", "r²SCAN+rVV10": {"a_b_c_A": [5.26, 5.048, 5.086], "volume_per_cation_site_A3": 33.76, "by_element": {"Sr": {"coordination": 6.3, "bond_A": 2.441, "bader_charge_e": 1.59}, "Hf": {"coordination": 6.7, "bond_A": 2.129, "bader_charge_e": 2.73}, "Zr": {"coordination": 6.6, "bond_A": 2.143, "bader_charge_e": 2.69}, "O": {"coordination": 3.4, "bond_A": 2.137, "bader_charge_e": -1.36}}, "mean_stress_in_the_plane_GPa": 0.0}, "r²SCAN": {"a_b_c_A": [5.275, 5.06, 5.102]}, "PBEsol": {"a_b_c_A": [5.251, 5.043, 5.079]}, "LDA": {"a_b_c_A": [5.206, 5.006, 5.037]}, "gap_eV": {"r²SCAN+rVV10": 4.05, "r²SCAN": 4.09, "PBEsol": 3.59, "LDA": 3.56, "HSE06": 5.16}, "last_filled_and_first_empty_levels'_shifts_from_the_polar_phase_eV": {"HSE06": [0.0, 0.0]}}, "non-polar orthorhombic (Pbcn)": {"not_found": "It wasn't found without stress, so it wasn't tried as a film."}}, "r²SCAN+rVV10_structure_of_the_polar_phase": {"cell_A": [[10.52, 0.005, -0.002], [-0.003, 10.097, -0.002], [-0.003, 0.005, 10.172]], "fractional_positions": {"Sr": "0.9999 0.9883 0.9982", "Hf": "0.0184 0.0107 0.4989; 0.9854 0.2423 0.7500; 0.0187 0.5047 0.4975; 0.9854 0.7397 0.2571; 0.2670 0.2412 0.4996; 0.2710 0.7439 0.5009; 0.4826 0.2429 0.2497; 0.4844 0.2419 0.7499; 0.5117 0.5055 0.0015; 0.5172 0.5083 0.5022; 0.4834 0.7419 0.2522; 0.7364 0.0137 0.7462; 0.7652 0.2447 0.9999; 0.7690 0.2418 0.4993; 0.7478 0.7375 0.0123", "Zr": "0.9868 0.2410 0.2468; 0.0150 0.5149 0.0019; 0.9905 0.7342 0.7310; 0.2335 0.0102 0.2514; 0.2348 0.0115 0.7499; 0.2611 0.2393 0.9982; 0.2357 0.5100 0.2491; 0.2361 0.5068 0.7515; 0.2698 0.7440 0.0000; 0.5167 0.0118 0.9999; 0.5178 0.0119 0.4986; 0.4867 0.7429 0.7497; 0.7370 0.0145 0.2459; 0.7344 0.5057 0.2545; 0.7359 0.5077 0.7538; 0.7644 0.7445 0.5023", "O": "0.1357 0.1479 0.1296; 0.1184 0.1470 0.3772; 0.1328 0.1457 0.6218; 0.1240 0.1585 0.8679; 0.0661 0.4152 0.1798; 0.1840 0.4094 0.4301; 0.0674 0.4121 0.6782; 0.1846 0.4177 0.9345; 0.1326 0.6514 0.1257; 0.1185 0.6445 0.3769; 0.1369 0.6442 0.6215; 0.1118 0.6505 0.8732; 0.0733 0.9063 0.2114; 0.1892 0.9152 0.4458; 0.0621 0.9144 0.6895; 0.1965 0.9046 0.9225; 0.3855 0.1067 0.1240; 0.3689 0.1088 0.3754; 0.3857 0.1089 0.6243; 0.3694 0.1059 0.8742; 0.3177 0.3417 0.1814; 0.4341 0.3423 0.4308; 0.3175 0.3408 0.6793; 0.4325 0.3413 0.9270; 0.3851 0.6056 0.1269; 0.3681 0.6077 0.3761; 0.3860 0.6063 0.6249; 0.3664 0.6073 0.8757; 0.3232 0.8425 0.1803; 0.4362 0.8425 0.4286; 0.3200 0.8405 0.6792; 0.4456 0.8394 0.9316; 0.6305 0.1484 0.1235; 0.6193 0.1472 0.3729; 0.6347 0.1485 0.6237; 0.6149 0.1441 0.8739; 0.5659 0.4089 0.1798; 0.6828 0.4097 0.4324; 0.5682 0.4120 0.6832; 0.6831 0.4150 0.9329; 0.6284 0.6419 0.1321; 0.6149 0.6459 0.3800; 0.6368 0.6439 0.6301; 0.6128 0.6429 0.8809; 0.5769 0.9041 0.1744; 0.6865 0.9117 0.4272; 0.5707 0.9118 0.6789; 0.7068 0.9126 0.9280; 0.8726 0.1199 0.1295; 0.8706 0.1046 0.3763; 0.8852 0.1072 0.6226; 0.8573 0.1245 0.8653; 0.8190 0.3486 0.1755; 0.9321 0.3421 0.4269; 0.8168 0.3436 0.6748; 0.9281 0.3568 0.9204; 0.8788 0.6102 0.1256; 0.8665 0.6076 0.3770; 0.8851 0.6008 0.6238; 0.8677 0.6466 0.8785; 0.8312 0.8499 0.1639; 0.9364 0.8370 0.4384; 0.8212 0.8431 0.6826"}}, "notes_on_the_results": {"doubts": ["The cell that is listed as the monoclinic phase is strongly distorted, and lies 33% of the way to the polar phase.", "In LDA, the monoclinic phase relaxed to a structure nearer to the polar phase. It ended 0.34 Å rms from the pure polar phase, with 7 atoms over 0.7 Å from its sites, and 41% of the way to the monoclinic phase.", "Of the Hf and Zr that could have eight bonds in the tetragonal cell, fewer keep them in r²SCAN (48%) than in r²SCAN+rVV10 (85%). So that cell has distorted there, and part of the difference between the functionals is one of structure."]}, "run_times": ["one phase's search with PET-MAD, and its r²SCAN+rVV10 relaxations in our DFT code, 5 runs (95 atoms): 459 to 1,059 s each on 4 vCPUs (AMD EPYC).", "one phase's search with PET-MAD, and its r²SCAN+rVV10 relaxations in our DFT code, 5 runs (95 atoms): 551 to 1,806 s each on 8 vCPUs (AMD EPYC).", "tighter r²SCAN+rVV10 relaxations of the phases in our DFT code, 6 runs (95 atoms): 53 to 215 s each on 8 vCPUs (AMD EPYC 9755, Intel Xeon).", "one phase's r²SCAN+rVV10 relaxations in our DFT code as a clamped film, with starts and steps from PET-MAD, 5 runs (95 atoms): 139 to 532 s each on 8 vCPUs (AMD EPYC 9755, Intel Xeon).", "r²SCAN+rVV10 single points in our DFT code, with a search for lower electronic states and Bader charges (95 atoms): 2,488 s on 8 vCPUs (AMD EPYC 9755).", "the phases, bands and saddle relaxed again in r²SCAN, in our DFT code, with steps from PET-MAD (95 atoms): 2,361 s on 8 vCPUs (AMD EPYC 9755).", "tighter r²SCAN relaxations of the phases in our DFT code (95 atoms): 295 s on 8 vCPUs (AMD EPYC 9755).", "r²SCAN single points in our DFT code, with a search for lower electronic states (95 atoms): 858 s on 8 vCPUs (AMD EPYC 9755).", "the phases, bands and saddle relaxed again in PBEsol, in our DFT code, with steps from PET-MAD (95 atoms): 1,447 s on 8 vCPUs (AMD EPYC 9755).", "tighter PBEsol relaxations of the phases in our DFT code (95 atoms): 251 s on 8 vCPUs (AMD EPYC 9755).", "PBEsol single points in our DFT code, with a search for lower electronic states (95 atoms): 207 s on 8 vCPUs (AMD EPYC 9755).", "the phases, bands and saddle relaxed again in LDA, in our DFT code, with steps from PET-MAD (95 atoms): 2,264 s on 8 vCPUs (AMD EPYC 9755).", "tighter LDA relaxations of the phases in our DFT code (95 atoms): 146 s on 8 vCPUs (AMD EPYC 9755).", "LDA single points in our DFT code, with a search for lower electronic states (95 atoms): 155 s on 8 vCPUs (AMD EPYC 9755).", "HSE06 single points in our DFT code, with a search for lower electronic states (95 atoms): 73 s on one H100."]}